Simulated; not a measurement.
{"material": "amorphous SiO₂/largely crystalline HfO₂ with an oxide layer of 50% Mg and 50% Sr, at 10.9×10¹⁴ cations/cm²", "family": "thinner and thicker dipole layers between amorphous silica and largely crystalline hafnia", "design": {"dopant": "Mg", "codopant": "Sr", "share": 50, "cations": 12}, "added_cations_1e14_per_cm2": {"Mg": 5.44, "Sr": 5.44}, "method": "Learned potentials made this structure. NEP89 quenched the two films, and PET-MAD relaxed them, and then, with every mass set to 25 u, melted the middle of the stack at 5000 K, held it at 3200 K for 4.5 ps, cooled it to 1400 K in 9 ps and then to 100 K, and relaxed it. r²SCAN at 500 eV (PAW, Γ point, dipole correction) then relaxed it for up to 12 steps, towards 0.12 eV/Å. Atoms tagged 0 stayed where the potentials put them, and those tagged 2 moved as one body. The undoped stacks' and crystalline oxides' values were calculated beforehand in the DFT code, with the same PAW files. A threshold shift is the vacuum step of a blank, which is the same stack with a layer of HfO₂, less this stack's. The blank's layer has as many cations as this one. What HSE06 adds to the blank is taken from a blank with eight. No cell was tested for whether bonds still join the silica to the hafnia.", "check_against_measurements": "At this dose the method failed its check. With La, Al and Y, mean shifts from the blank were 0.37 V off, where predicting no shift gives 0.29, though the three came out in the measured order. From the stack with no layer, which wasn't the check's zero, they were 0.20 V off. The measured values were interpolated or scaled from other doses, and the other elements and quantities are unchecked at this one. Measured with Mg alone, in other stacks: −0.2 V (Ritzenthaler et al., ICICDT 2015) and −0.5 V (Sato et al., VLSI Symposium 2008), both at unknown doses. Measured with Sr alone, in other stacks: the most negative of five caps of unknown dose (Kirsch et al., Applied Physics Letters, 2008), whose shifts were 0.25 to 0.6 V in size (Sivasubramani et al., VLSI Symposium 2007).", "limits": "There is no silicon channel, gate metal or fixed charge, and the layer was put at the interface by hand. The potentials have no explicit long-range electrostatics. PET-MAD's energies favour large dipoles more than r²SCAN's do, so it probably exaggerates differences between layers. The slab's free faces can set its gap. The melt's height is fixed by an assumed volume for each oxide, which the added thickness mostly repeats.", "note": "This is one small glass. Its step scatters from glass to glass by 0.6 to 1.2 V, depending on the layer, so only the mean of many is a prediction. A state's shares are as the DFT code divides it among the atoms, and another division would give other shares.", "zero_of_the_shifts": "The blank only adds HfO₂ to HfO₂, which should shift nothing, yet its vacuum step lies 0.41 ± 0.05 V from that of the stack with no layer, for an unknown cause. So the zero of these shifts is unsure by about that much, and those from the blank were mostly more negative than the measured ones.", "threshold_shift_of_all_cells_V": {"mean": -1.234, "standard_error": 0.091, "cells": 128, "mean_from_the_stack_with_no_layer": -0.824}, "r2SCAN": {"vacuum_step_hafnia_less_silica_eV": -1.045, "slab_gap_eV": 4.136, "highest_filled_state_shares": {"Si": 0.02, "O": 0.92, "Hf": 0.01, "Sr": 0.02, "Mg": 0.03}, "lowest_empty_state_shares": {"Si": 0.0, "O": 0.45, "Hf": 0.47, "Sr": 0.04, "Mg": 0.04}, "threshold_shift_V": -0.926, "largest_force_left_eV_per_angstrom": 0.118, "dopants": {"Mg": {"effective_coordination_number": 4.44, "oxygen_bond_angstrom": 2.034, "share_of_its_oxygens_on_Si": 0.28, "share_of_its_oxygens_on_Hf": 0.68}, "Sr": {"effective_coordination_number": 5.28, "oxygen_bond_angstrom": 2.563, "share_of_its_oxygens_on_Si": 0.21, "share_of_its_oxygens_on_Hf": 0.83}}, "Si_O_Si_bridges": 44, "oxygens_on_one_Si": 8, "O_O_bonds": 0}, "structure_from_the_learned_potentials": {"cell_angstrom": [10.5, 10.5, 29.0], "elements": "Si O Si O O Si Si O Si O O O O Si O Si O O O O Si O Si O O Si Si Si O O O O Si O O Si O O O Si O O O Si O Si O O O O O O O Si Si O O O O O O O Si Si Si O Si O O Si O O O Hf O O O Hf Hf O Hf O O O O O O O O O O Hf O O O Hf O O O Hf O O O O O Hf O O O Hf O Hf O Hf Hf O Hf O O O O O Hf Hf O Hf Hf O O O Hf O Hf Hf O O Hf O O O Hf O Hf Hf Sr O Sr O O O Sr O O Mg O Sr O Mg O O Mg Mg Mg Sr O O Mg Sr", "tags": "000011000110111111111010000111101010110101001101010011001110000000001100122111212212122122211111112122112221221221221211122211112212211221222111111111111111111111111111", "positions_angstrom": [[4.75, 7.036, 8.372], [2.42, 5.132, 5.626], [0.911, 1.338, 5.891], [9.968, 1.146, 5.122], [0.101, 4.288, 12.499], [7.336, 5.672, 9.004], [4.015, 5.354, 6.004], [6.361, 6.863, 8.582], [9.177, 10.267, 5.555], [10.005, 8.047, 9.277], [5.125, 0.771, 12.12], [8.077, 5.046, 7.724], [8.588, 3.318, 10.92], [4.238, 0.676, 10.776], [6.405, 4.609, 9.806], [9.625, 8.835, 12.935], [2.324, 4.419, 10.51], [10.069, 4.716, 15.776], [4.798, 0.424, 9.263], [2.019, 8.703, 9.34], [1.43, 4.656, 9.108], [4.184, 5.686, 7.612], [3.037, 8.382, 10.576], [8.884, 2.545, 7.836], [4.571, 6.675, 5.215], [6.017, 2.934, 5.978], [1.333, 4.062, 6.219], [7.52, 2.096, 10.93], [2.58, 7.601, 11.883], [0.116, 6.532, 11.311], [3.337, 9.889, 11.062], [9.097, 10.41, 7.195], [9.953, 0.694, 11.18], [2.568, 8.235, 5.235], [3.552, 2.142, 10.441], [8.727, 3.839, 6.863], [8.706, 8.144, 11.775], [7.041, 1.473, 9.526], [7.56, 3.459, 5.774], [10.186, 3.512, 11.168], [10.188, 4.301, 6.226], [6.305, 2.89, 11.691], [1.618, 2.688, 5.385], [0.97, 7.788, 8.587], [1.427, 6.223, 8.75], [9.455, 7.258, 10.585], [4.386, 8.223, 7.311], [10.484, 9.982, 12.094], [6.209, 0.022, 7.23], [9.751, 0.571, 9.586], [0.701, 8.116, 7.053], [10.209, 9.089, 5.034], [0.04, 4.088, 9.676], [3.33, 3.417, 11.379], [6.171, 10.5, 5.6], [0.667, 1.459, 7.49], [8.345, 6.209, 10.101], [4.49, 4.579, 11.594], [4.181, 7.448, 9.831], [5.818, 1.536, 5.139], [7.659, 10.104, 5.025], [1.819, 3.884, 7.741], [4.148, 8.184, 5.689], [5.887, 1.155, 8.34], [1.2, 8.951, 5.749], [4.926, 4.071, 5.586], [9.696, 1.158, 8.081], [5.078, 9.391, 5.099], [0.351, 2.016, 11.368], [6.121, 4.515, 11.389], [1.77, 10.483, 5.76], [5.759, 2.565, 7.549], [1.426, 7.832, 20.417], [4.206, 2.551, 23.551], [0.206, 9.555, 21.963], [6.238, 6.135, 18.046], [7.211, 4.184, 16.303], [2.943, 7.772, 17.468], [6.872, 7.801, 22.448], [7.991, 0.826, 16.232], [4.209, 6.05, 23.55], [3.063, 0.802, 23.973], [8.638, 9.531, 14.05], [5.505, 7.8, 23.921], [1.261, 6.281, 18.089], [0.208, 6.053, 21.962], [5.456, 9.554, 21.964], [5.54, 6.818, 14.908], [0.253, 4.301, 23.917], [7.982, 2.551, 22.159], [7.984, 6.052, 22.157], [2.652, 4.779, 18.413], [3.742, 6.796, 19.236], [3.651, 5.628, 16.878], [4.128, 1.254, 19.507], [5.392, 5.889, 19.871], [9.009, 5.634, 19.031], [6.262, 2.072, 17.931], [8.312, 4.302, 23.97], [7.888, 7.456, 18.509], [5.454, 2.553, 21.964], [3.064, 7.802, 23.972], [9.078, 2.778, 18.342], [9.718, 8.094, 19.17], [0.203, 2.55, 21.96], [9.458, 2.55, 23.547], [3.062, 4.302, 23.975], [1.663, 9.336, 18.08], [5.504, 4.3, 23.92], [9.461, 9.551, 23.551], [2.21, 8.014, 15.678], [9.457, 6.05, 23.548], [0.256, 0.803, 23.92], [5.545, 5.4, 16.19], [1.621, 4.302, 22.447], [2.734, 9.552, 22.16], [8.885, 4.539, 17.268], [5.457, 6.051, 21.963], [7.321, 9.38, 18.051], [6.898, 0.934, 20.21], [4.15, 4.082, 19.62], [8.315, 0.804, 23.975], [4.208, 9.552, 23.549], [6.871, 0.802, 22.449], [1.408, 0.948, 20.319], [0.574, 9.602, 19.754], [5.104, 2.164, 13.64], [8.404, 6.909, 16.663], [2.732, 2.552, 22.162], [2.735, 6.051, 22.16], [5.653, 2.515, 19.778], [5.504, 0.803, 23.922], [1.621, 0.801, 22.445], [0.237, 6.275, 19.824], [1.362, 4.409, 20.173], [7.983, 9.552, 22.167], [1.623, 7.802, 22.446], [4.404, 9.064, 17.329], [8.314, 7.799, 23.974], [0.255, 7.803, 23.919], [6.87, 4.302, 22.446], [6.635, 4.272, 20.34], [8.687, 1.05, 14.358], [7.953, 0.873, 18.308], [5.188, 9.517, 19.613], [0.04, 7.83, 13.802], [3.274, 0.798, 17.172], [6.639, 5.452, 12.542], [4.986, 3.972, 14.768], [6.648, 7.543, 20.244], [1.408, 3.647, 14.585], [2.253, 2.944, 17.912], [10.405, 1.713, 14.571], [2.065, 7.519, 13.841], [4.916, 1.12, 15.285], [10.392, 8.238, 16.281], [3.171, 2.834, 12.873], [6.517, 2.338, 16.031], [8.407, 0.984, 11.81], [9.585, 0.382, 19.326], [1.67, 5.778, 11.95], [4.591, 5.585, 13.492], [10.23, 2.217, 19.928], [6.217, 9.124, 15.714], [7.099, 2.242, 14.094], [2.607, 5.651, 13.638], [2.663, 2.415, 19.938], [8.837, 5.629, 13.717]]}, "structure_after_r2SCAN": {"cell_angstrom": [10.5, 10.5, 29.0], "elements": "Si O Si O O Si Si O Si O O O O Si O Si O O O O Si O Si O O Si Si Si O O O O Si O O Si O O O Si O O O Si O Si O O O O O O O Si Si O O O O O O O Si Si Si O Si O O Si O O O Hf O O O Hf Hf O Hf O O O O O O O O O O Hf O O O Hf O O O Hf O O O O O Hf O O O Hf O Hf O Hf Hf O Hf O O O O O Hf Hf O Hf Hf O O O Hf O Hf Hf O O Hf O O O Hf O Hf Hf Sr O Sr O O O Sr O O Mg O Sr O Mg O O Mg Mg Mg Sr O O Mg Sr", "tags": "000011000110111111111010000111101010110101001101010011001110000000001100122111212212122122211111112122112221221221221211122211112212211221222111111111111111111111111111", "positions_angstrom": [[4.75, 7.036, 8.372], [2.42, 5.132, 5.626], [0.911, 1.338, 5.891], [9.968, 1.146, 5.122], [0.05, 4.344, 12.467], [7.337, 5.676, 8.995], [4.015, 5.354, 6.004], [6.361, 6.863, 8.582], [9.177, 10.267, 5.555], [9.994, 8.058, 9.242], [5.096, 0.805, 12.088], [8.077, 5.046, 7.724], [8.56, 3.338, 10.883], [4.202, 0.683, 10.756], [6.38, 4.604, 9.741], [9.606, 8.89, 12.886], [2.268, 4.416, 10.496], [10.088, 4.921, 15.73], [4.776, 0.455, 9.249], [2.026, 8.717, 9.311], [1.403, 4.667, 9.092], [4.184, 5.686, 7.612], [3.033, 8.38, 10.549], [8.884, 2.545, 7.836], [4.571, 6.675, 5.215], [6.017, 2.934, 5.978], [1.333, 4.062, 6.219], [7.511, 2.105, 10.89], [2.558, 7.583, 11.832], [0.092, 6.598, 11.284], [3.338, 9.876, 11.052], [9.097, 10.41, 7.195], [9.958, 0.734, 11.162], [2.568, 8.235, 5.235], [3.454, 2.117, 10.428], [8.727, 3.839, 6.863], [8.674, 8.232, 11.715], [7.06, 1.442, 9.499], [7.56, 3.459, 5.774], [10.152, 3.558, 11.14], [10.188, 4.301, 6.226], [6.263, 2.888, 11.592], [1.618, 2.688, 5.385], [0.97, 7.788, 8.587], [1.435, 6.231, 8.735], [9.421, 7.304, 10.559], [4.386, 8.223, 7.311], [10.505, 10.023, 12.064], [6.209, 0.022, 7.23], [9.755, 0.57, 9.578], [0.701, 8.116, 7.053], [10.209, 9.089, 5.034], [-0.005, 4.136, 9.642], [3.263, 3.405, 11.352], [6.171, 10.5, 5.6], [0.667, 1.459, 7.49], [8.326, 6.227, 10.102], [4.441, 4.556, 11.528], [4.181, 7.442, 9.824], [5.818, 1.536, 5.139], [7.659, 10.104, 5.025], [1.819, 3.884, 7.741], [4.148, 8.184, 5.689], [5.887, 1.155, 8.34], [1.2, 8.951, 5.749], [4.926, 4.071, 5.586], [9.696, 1.158, 8.081], [5.078, 9.391, 5.099], [0.336, 2.07, 11.325], [6.07, 4.509, 11.315], [1.77, 10.483, 5.76], [5.759, 2.565, 7.549], [1.373, 8.054, 20.228], [4.133, 2.774, 23.356], [0.133, 9.778, 21.768], [6.21, 6.296, 17.874], [7.262, 4.423, 16.023], [2.921, 7.984, 17.294], [6.799, 8.024, 22.253], [7.959, 1.002, 16.101], [4.136, 6.273, 23.355], [2.99, 1.025, 23.778], [8.659, 9.633, 14.002], [5.432, 8.023, 23.726], [1.21, 6.507, 17.889], [0.135, 6.276, 21.768], [5.383, 9.777, 21.769], [5.52, 6.942, 14.721], [0.18, 4.524, 23.722], [7.909, 2.774, 21.964], [7.911, 6.275, 21.962], [2.599, 5.0, 18.191], [3.68, 6.981, 19.042], [3.62, 5.836, 16.68], [4.064, 1.478, 19.263], [5.33, 6.092, 19.688], [8.958, 5.866, 18.891], [6.274, 2.381, 17.763], [8.239, 4.525, 23.776], [7.836, 7.675, 18.35], [5.38, 2.776, 21.769], [2.991, 8.025, 23.777], [9.04, 2.99, 18.182], [9.686, 8.319, 18.942], [0.13, 2.773, 21.765], [9.385, 2.773, 23.352], [2.989, 4.525, 23.78], [1.643, 9.548, 17.908], [5.431, 4.524, 23.725], [9.387, 9.774, 23.356], [2.192, 8.231, 15.517], [9.384, 6.273, 23.353], [0.183, 1.026, 23.725], [5.525, 5.565, 16.025], [1.548, 4.525, 22.252], [2.661, 9.776, 21.966], [8.837, 4.744, 17.157], [5.383, 6.274, 21.768], [7.252, 9.594, 17.914], [6.817, 1.151, 20.028], [4.077, 4.284, 19.42], [8.241, 1.026, 23.78], [4.135, 9.775, 23.354], [6.798, 1.025, 22.254], [1.356, 1.174, 20.116], [0.527, 9.817, 19.564], [5.084, 2.244, 13.562], [8.322, 7.134, 16.502], [2.658, 2.776, 21.967], [2.662, 6.274, 21.966], [5.581, 2.74, 19.584], [5.431, 1.026, 23.727], [1.548, 1.024, 22.25], [0.204, 6.496, 19.632], [1.301, 4.619, 19.959], [7.91, 9.775, 21.972], [1.55, 8.025, 22.251], [4.386, 9.256, 17.151], [8.241, 8.022, 23.779], [0.182, 8.026, 23.724], [6.797, 4.525, 22.251], [6.568, 4.487, 20.153], [8.683, 1.171, 14.244], [7.894, 1.077, 18.159], [5.137, 9.743, 19.425], [-0.008, 7.854, 13.735], [3.198, 0.964, 16.965], [6.583, 5.463, 12.452], [4.962, 4.055, 14.69], [6.574, 7.758, 20.056], [1.413, 3.76, 14.64], [2.217, 3.179, 17.627], [10.392, 1.829, 14.508], [2.024, 7.572, 13.758], [4.946, 1.2, 15.179], [10.36, 8.384, 16.17], [3.118, 2.863, 12.857], [6.54, 2.564, 15.866], [8.406, 1.013, 11.786], [9.527, 0.59, 19.152], [1.594, 5.774, 11.939], [4.532, 5.668, 13.369], [10.181, 2.421, 19.753], [6.213, 9.285, 15.545], [7.103, 2.369, 13.949], [2.561, 5.692, 13.604], [2.603, 2.643, 19.714], [8.739, 5.668, 13.72]]}, "run_times": ["melt and quench of 2 cells with the learned potential PET-MAD, 64 runs (168 atoms): 3,238 to 5,884 s each on 4 vCPUs (AMD EPYC, Intel Xeon).", "r²SCAN relaxation, 128 runs (168 atoms): 125 to 979 s each on 16 vCPUs (AMD EPYC, Intel Xeon).", "HSE06 single point, 4 runs (168 atoms): 448 to 914 s each on 16 vCPUs (AMD EPYC, Intel Xeon)."]}